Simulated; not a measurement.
{"formula": "Sc4CoRu", "space_group": "I422", "property": "magnetic moments under pressure", "method": {"name": "r²SCAN, from cells of slightly less and more volume with the shape and atoms relaxed, at 0 K", "program": "dft", "known_error": "In our tests of r²SCAN on three strongly magnetic metals, the net moment's fall with pressure was within 12% of the measured one in two of them, but three times too small in YFe₂, and in 29 crystals whose d ln m/d ln V was 1 or more, another meta-GGA found no magnetic order in half, and typically differed by a factor of two in the rest."}, "notes": ["The remaining notes are on the crystal's structure and ground state.", "r²SCAN puts the magnetic metals Cr, Fe and Co too low in energy beside many of their compounds, so one that has been made can seem unstable, most of all where that element is among its competing phases."], "caution": "The crystal's structure or ground state is in some doubt; see the notes after the results.", "values": {"log_moment_slope_with_log_volume": 9.13, "hydrostatic_bulk_modulus_GPa": 88.2}, "structure": {"cell": {"a": 6.317, "c": 5.777}, "sites": [["Sc", "8j", 0.1792, 0.6792, 0.25], ["Co", "2a", 0, 0, 0], ["Ru", "2b", 0, 0, 0.5]], "relaxed_in": "r²SCAN", "starting_structure": "a calculated one, made by putting other elements into a structure from the Materials Project or the Crystallography Open Database and relaxing it with the learned potential PET-OMat"}, "ground_state": {"method": "r²SCAN", "program": "dft", "energy_above_hull_meV_per_atom": 68, "magnetic_order": "antiferromagnetic"}, "notes_on_the_results": {"notes": ["With 2% less and more volume (steps of 0.02 in ln V), and the shape and atoms relaxed, in the same magnetic order, the pressure changes by +1.83 and −1.70 GPa, which is a bulk modulus of 88.2 GPa. Each 1% of volume changes a by 0.33% and c by 0.35%.", "The integral of the spin density's size, which is 0.26 μB per atom, changes by −19.61% when squeezed and by +16.89% when stretched, so d ln m/d ln V is 9.13.", "The remaining notes are on the crystal's structure and ground state.", "DFT often gives a metal weak moments that the real one lacks, so this one's may not be real."]}, "run_times": {"this_property": ["r²SCAN relaxation in a fixed cell, 5 runs (24 atoms, 192 k-points, spin-polarised): from 1.8 min (1 step) to 4.0 min (4 steps) on 16 vCPUs (AMD EPYC), summing to 16 min."]}}